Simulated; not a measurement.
{"formula": "BaMg2ZnSi", "space_group": "I4mm", "property": "Bader charges", "method": {"name": "r²SCAN, with Bader's analysis of the density", "program": "our DFT code", "known_error": "In our tests on over 100 crystals, our DFT code's and VASP's mean charges of an element differed by 0.01 e in the median, and by about 0.3 e at most, in perchlorates, where our DFT code's match a calculation with all the electrons."}, "notes": ["A Bader charge is not an oxidation state: in a salt it's usually smaller, and in an alloy it also counts how the atoms share the space.", "Our own script averages the atoms' charges, and gives any maximum of the density on a bond between two like atoms of a non-metal or metalloid to those atoms.", "Electrons between the atoms, as in an electride, count as an atom's unless the density has a maximum there."], "values": {"mean_charges_e": {"Ba": 1.19, "Mg": 1.34, "Zn": -1.6, "Si": -2.27}, "mean_basin_volumes_Å3": {"Ba": 28.1, "Mg": 9.5, "Zn": 36.3, "Si": 41.0}}, "structure": {"cell": {"a": 4.591, "c": 11.789}, "sites": [["Ba", "2a", 0, 0, 0], ["Mg", "4b", 0, 0.5, 0.2415], ["Zn", "2a", 0, 0, 0.3911], ["Si", "2a", 0, 0, 0.6061]], "relaxed_in": "r²SCAN", "starting_structure": "a calculated one from the Open Quantum Materials Database"}, "ground_state": {"method": "r²SCAN", "program": "our DFT code", "energy_above_hull_meV_per_atom": 32, "magnetic_order": "none"}, "run_times": {"this_property": ["Our DFT code, r²SCAN single point with Bader charges (5 atoms, 864 k-points): 23 s on 4 vCPUs (AMD EPYC)."]}}